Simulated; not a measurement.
{"formula": "BaSr2F6", "space_group": "I4/mmm", "property": "doping limits", "method": {"name": "r²SCAN supercells of the charged native defects, at one k-point, corrected for their size, and set against HSE06's band edges", "program": "VASP 6.6.1, with our DFT code for the band edges and the permittivity, and pydefect 0.10.1 for the correction", "known_error": "Where two crystals' limits differed by 0.75 eV or more, the one with the lower value had reached the higher measured carrier density in 26 of 26 p-type pairs, mostly against three oxides, and 36 of 47 n-type ones, and in wide gaps the limits can be too hopeful by 0.7 eV or more."}, "notes": ["The limits are from vacancies of Ba, Sr and F; interstitial Ba, Sr and F; the antisites F on Ba, F on Sr, Ba on F and Sr on F. Net charges are in brackets, with any spin. With its electrons paired, each is taken at its usual charges, or, if it has none, at growing charges of both signs, up to one that is too great for it, and beyond 4 only as far as its ions' full charges lead. Unpaired electrons are tried where one of those states has a level for them. A listed state needn't be the defect's stable one anywhere in the gap, and at a high charge may include carriers that the host traps beside it. The supercell has 81 atoms, and its images lie 12.5 Å apart. There, at one mean-value k-point, away from Γ, VASP relaxed 82 defect structures with PBEsol, and then, with r²SCAN, each defect's best at each charge that it held. A relaxation stops, often at its first step in the second functional, once it is predicted to gain under 4 meV more in the first or 8 meV in the second, and that gain is counted. One that runs out of steps may have up to 50 meV left. The size correction (after Kumagai and Oba) uses a static permittivity of 7.1.", "A limit is the Fermi level at which the first of these native defects costs nothing, and says nothing of whether a dopant dissolves or is shallow. The growth may be as rich in F as the element is at 0 K, and isn't limited by the hot gas.", "The remaining notes are on the crystal's structure and ground state.", "The gap of a halide in r²SCAN is typically 25 to 35% too narrow, by our tests."], "caution": "Some of these results are doubtful; see the notes after them.", "values": {"host_band_gap_eV": 8.66, "p_type_limit_above_valence_band_eV": 0.12, "n_type_limit_below_conduction_band_eV": 0.58, "growth_for_these_limits": "the best for each doping", "are_only_lower_bounds": true}, "structure": {"cell": {"a": 4.177, "c": 17.895}, "sites": [["Ba", "2a", 0, 0, 0], ["Sr", "4e", 0, 0, 0.3295], ["F", "4d", 0, 0.5, 0.25], ["F", "8g", 0, 0.5, 0.0904]], "relaxed_in": "r²SCAN", "starting_structure": "a calculated one from the Alexandria database"}, "ground_state": {"method": "r²SCAN", "program": "our DFT code", "energy_above_hull_meV_per_atom": 14, "magnetic_order": "none"}, "notes_on_the_results": {"notes": ["Aligned by the mean electrostatic potential, HSE06's valence-band top lies 1.03 eV below r²SCAN's, and its conduction-band bottom 0.41 eV above r²SCAN's, whose gap is 7.23 eV with the supercell's settings. The chemical potentials are bounded by the crystal's competing phases, calculated in our DFT code with r²SCAN at 0 K. Any lower form of its own formula is ignored. These energies put the crystal 14 meV per atom above its competing phases of other formulas, which is within the functional's error, so it is taken as level with them, which narrows the chemical potentials' range or fixes them.", "p-type limit: 0.12 eV, counted from the valence-band top into the gap. With the Fermi level there, the F vacancy (+) and interstitial F (+) cost nothing. This is with chemical potentials, counted from the elements at 0 K, of −12.52 eV for Ba, −12.69 eV for Sr and −0.01 eV for F, in equilibrium with solid BaF₂ from the Materials Project and solid SrF₂ from the Materials Project.", "In that growth, with the Fermi level at the valence-band top, the formation energies, in the order in which the donors would pin it, are −0.12 eV for the F vacancy (+), −0.12 eV for interstitial F (+), 1.35 eV for interstitial Sr (2+), 2.41 eV for Sr on F (3+), 3.66 eV for Ba on F (3+), 2.65 eV for interstitial Ba (2+), 8.10 eV for Sr on F (2+, spin 1/2), 9.22 eV for Ba on F (2+, spin 1/2), 8.62 eV for interstitial Sr (+, spin 1/2), 9.78 eV for interstitial Ba (+, spin 1/2), 15.05 eV for Sr on F (+) and 16.04 eV for Ba on F (+). Around the F vacancy (+), its 4 nearest Sr (at first 2.53 Å away) move about 0.15 Å outwards, and its 6 nearest F (at first 2.86 to 2.95 Å away) move about 0.2 Å inwards.", "n-type limit: 0.58 eV, counted from the conduction-band bottom into the gap. With the Fermi level there, interstitial F (−) costs nothing. This is with chemical potentials, counted from the elements at 0 K, of 0.00 eV for Ba, −0.17 eV for Sr and −6.28 eV for F, in equilibrium with elemental Ba, solid BaF₂ from the Materials Project and solid SrF₂ from the Materials Project.", "In that growth, with the Fermi level at the conduction-band bottom, the formation energies, in the order in which the acceptors would pin it, are −0.58 eV for interstitial F (−), 0.08 eV for the F vacancy (2−, spin 1/2), 0.14 eV for the F vacancy (−), 0.67 eV for the Ba vacancy (2−), 1.20 eV for F on Ba (3−), 1.34 eV for F on Sr (3−), 0.93 eV for the Sr vacancy (2−), 4.53 eV for Ba on F (4−, spin 1/2), 4.77 eV for Ba on F (3−, spin 1), 3.90 eV for Ba on F (2−, spin 1/2), 7.52 eV for Sr on F (3−), 7.21 eV for F on Ba (2−, spin 1/2), 7.40 eV for F on Sr (2−, spin 1/2), 4.04 eV for Ba on F (−), 6.05 eV for Sr on F (−), 7.34 eV for the Ba vacancy (−, spin 1/2), 7.65 eV for the Sr vacancy (−, spin 1/2), 13.85 eV for F on Sr (−) and 13.89 eV for F on Ba (−). Where a defect costs more at a greater charge, by these energies it never takes that charge with the Fermi level in the gap. For a lower form of Ba on F (3−, spin 1) there is only a rough estimate from PBEsol, by which it would pin the Fermi level later. Interstitial F (−) has 8 F at 2.79 Å, 4 Ba at 2.82 Å and 2 Sr at 2.95 Å.", "HSE06 often falls short in a gap this wide. DD-RSH-CAM, a hybrid whose exact exchange follows the crystal's screening in r²SCAN, puts the band edges 12.5 eV apart, by our DFT code and without spin–orbit coupling. With its edges in place of HSE06's, the same defects would give a p-type limit of 2.98 eV and an n-type limit of 1.54 eV. That can't be trusted across so large a difference, but the limits from HSE06 are probably too hopeful.", "F on Ba (+) and F on Sr (+) are left out, since each doesn't hold that charge here, and takes electrons from the valence band or from distant atoms. Sr on F (2−) is left out, since it doesn't hold that charge here, and gives electrons to the conduction band or to distant atoms. Whether a defect holds a charge was tested only in PBEsol or r²SCAN, so a state that is left out might be held with the Fermi level between r²SCAN's band edge and HSE06's. The p-type limit lies beyond r²SCAN's own band edge, so such a state could pin the Fermi level sooner. One of the runs for each of F on Ba (3−) and F on Sr (3−) gave no usable energy, so a cheaper form may have been missed. A hole or an electron in a wide orbital that is made of a band's own states is taken to move with that band's edge from r²SCAN to HSE06. The formation energies above include that change, which is 0.81 eV for Sr on F (3−).", "A self-trapped hole in the perfect crystal, which isn't counted here, costs nothing with the Fermi level 1.76 eV above the valence-band top, so by this method it pins the Fermi level there first.", "A self-trapped electron in the perfect crystal, which isn't counted here, costs nothing with the Fermi level perhaps 0.64 eV below the conduction-band bottom, so by this method it pins the Fermi level there first."]}, "run_times": {"this_property": ["Our DFT code, r²SCAN single point (9 atoms, 64 k-points): 6 s on 4 vCPUs (AMD EPYC).", "Our DFT code, HSE06 single point with band energies (9 atoms, 75 k-points, bands at 4 k-points): 39 s on 16 vCPUs (AMD EPYC).", "Our DFT code, r²SCAN single point with band energies (9 atoms, 147 k-points, bands at 4 k-points): 7 s on 4 vCPUs (AMD EPYC).", "Our DFT code, r²SCAN DFPT Γ-point phonons, permittivity and Born charges with their ground state (9 atoms, 64 k-points, further k-points of its own for the field's response): 15 s on 16 vCPUs (AMD EPYC).", "pydefect, finite-size charge corrections, 114 runs: 2 to 4 s each on 4 vCPUs, summing to 4.1 min.", "Our DFT code, r²SCAN DFPT permittivity and Born charges with their ground state (9 atoms, 64 k-points, further k-points of its own for the field's response): 15 s on 4 vCPUs (AMD EPYC).", "Our DFT code, RPA@r²SCAN dielectric matrix at one q-point with its ground state (9 atoms, 9 k-points, 651 empty bands, 150 eV screening cutoff): 9 s on 16 vCPUs (AMD EPYC).", "Our DFT code, DD-RSH-CAM single point (9 atoms, 75 k-points): 23 s on 16 vCPUs (Intel Xeon).", "Our DFT code, DD-RSH-CAM's screened stand-in single point with band energies (9 atoms, 75 k-points, bands at 4 k-points): 43 s on 16 vCPUs (Intel Xeon).", "Its runs, timed or not, include those on the perfect crystal, and any on an element, but not those behind its hull of competing phases."]}}